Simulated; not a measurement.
{"formula": "SrSi7N10", "space_group": "Pc", "property": "point defect", "of": {"defect": "Al on Si's site", "site": ["Si", "2a", 0.1015, 0.3761, 0.3556]}, "method": {"name": "r²SCAN supercell at one k-point, searched from several starting structures in PBEsol, corrected for its size, and set against HSE06's band edges", "program": "VASP 6.6.1, with our DFT code for the band edges and the permittivity, and pydefect 0.10.1 for the correction", "known_error": "Twenty-four acceptors' levels were 0.26 eV from measured ones on average, and mostly too deep, and localised holes were up to 0.8 eV too deep; formation energies were 0.5 eV off for Schottky and Frenkel pairs, nearly all in halides, and a like calculation of neutral oxygen vacancies was 0.8 eV off."}, "notes": ["The remaining notes are on the crystal's structure and ground state.", "The gap in r²SCAN is typically 20 to 30% too narrow, by our tests."], "caution": "Some of these results are doubtful; see the notes after them.", "structure": {"cell": {"a": 6.835, "b": 6.729, "c": 9.61, "beta": 106.11}, "sites": [["Sr", "2a", 0.005, 0.0507, 0.0054], ["Si", "2a", 0.1015, 0.3761, 0.3556], ["Si", "2a", 0.2852, 0.3654, 0.6721], ["Si", "2a", 0.4121, 0.0258, 0.3372], ["Si", "2a", 0.467, 0.3708, 0.9773], ["Si", "2a", 0.5972, 0.0267, 0.649], ["Si", "2a", 0.6548, 0.3805, 0.2811], ["Si", "2a", 0.8419, 0.395, 0.5913], ["N", "2a", 0.0635, 0.3821, 0.532], ["N", "2a", 0.2037, 0.156, 0.3335], ["N", "2a", 0.2471, 0.416, 0.8405], ["N", "2a", 0.3827, 0.1317, 0.6879], ["N", "2a", 0.4524, 0.4619, 0.1411], ["N", "2a", 0.5043, 0.1175, 0.9931], ["N", "2a", 0.6319, 0.1298, 0.3006], ["N", "2a", 0.6644, 0.4986, 0.4406], ["N", "2a", 0.7952, 0.1659, 0.6437], ["N", "2a", 0.872, 0.422, 0.2263]], "relaxed_in": "r²SCAN", "starting_structure": "a calculated one from the Materials Project"}, "values": {"host_band_gap_eV": 5.32, "stable_charges": [0, -1], "further_charges_may_be_stable": true, "transition_levels": [{"charges": "0/-1", "above_valence_band_eV": 1.29, "below_conduction_band_eV": 4.03, "kind": "hole localised at the defect"}], "formation_energy_with_fermi_level_at_valence_band_top_eV": {"0": 1.77, "-1": 3.06}, "formation_energy_with_fermi_level_in_mid_gap_eV": 0.4, "growth_for_these_energies": {"favours_the_defect": "most", "chemical_potentials_from_elements_at_0_K_eV": {"Al": -2.23, "Si": -1.62}, "in_equilibrium_with": ["the phases into which the crystal would decompose, in its place", "N₂ gas at 1000 K and 1 bar", "solid Si₃N₄ from the Materials Project", "solid AlN from the Materials Project"]}, "unpaired_electrons": {"0": 1, "-1": 0}, "capture_of_a_carrier": {"charge_before": 0, "captures": "electron", "zero_phonon_line_eV": 4.03, "relaxation_energy_eV": 1.02, "mean_phonon_energy_meV": 72, "huang_rhys_factor": null, "classical_barrier_to_nonradiative_capture_eV": 2.21, "emission_peak_if_radiative_eV": 3.01, "emission_width_at_300_K_eV": 0.68}}, "ground_state": {"method": "r²SCAN", "program": "our DFT code", "energy_above_hull_meV_per_atom": 16, "magnetic_order": "none"}, "notes_on_the_results": {"notes": ["Charges from +1 to −1 were calculated, in a supercell of 72 atoms whose images lie 9.6 Å apart. There, at one mean-value k-point, away from Γ, VASP relaxed ten defect structures with PBEsol, and then, with r²SCAN, the best at each charge that the defect held. A relaxation stops, often at its first step in the second functional, once it is predicted to gain under 4 meV more in the first or 8 meV in the second, and that gain is counted. One that runs out of steps may have up to 50 meV left. The size correction (after Kumagai and Oba) uses a static permittivity of 9 to 25 by axis. Of three sites it is on the one that is lowest at a charge of −1, by 0.02 and 0.14 eV in PBEsol. Its other charges were started only there, and on another site its levels may differ. Of the seven sites that Si has, only three were calculated.", "Aligned by the mean electrostatic potential, HSE06's valence-band top lies 0.64 eV below r²SCAN's, and its conduction-band bottom 0.11 eV above r²SCAN's, whose gap is 4.57 eV with the supercell's settings. Unless it is said below, a deep level stays put while those edges move, so its depth changes by that edge's shift.", "At the level (0/−1) the hole is localised on a single N (one with 1 Al, 1 Si and 2 Sr neighbours). Its energy is taken from the orbital that it empties, in the distorted cell with that orbital filled, since r²SCAN would spread it out, and moves with the valence-band top from r²SCAN to HSE06. It isn't known whether the defect can turn positive, since no starting structure put a second hole into the first one's distortion.", "At a charge of −1, it has 4 N at 1.79 to 1.88 Å, where Si had 4 N at 1.68 to 1.78 Å. At a charge of 0 the defect has the localised hole. 74% of its orbital is on one N, with 7% on another N nearby. The first N's bond to Si, of 1.65 Å, lengthens by 0.04 Å, its bond to Al, of 1.79 Å, lengthens by 0.06 Å, and its 2 bonds to Sr, of 2.72 to 2.77 Å, lengthen by between 0.07 and 0.99 Å. The N moves 0.41 Å relative to those neighbours.", "These energies put the crystal 16 meV per atom above its competing phases of other formulas, which is within the functional's error, so it is taken as level with them, which narrows the chemical potentials' range or fixes them.", "At a charge of 0 the defect can capture an electron from the conduction-band bottom, which frees 4.03 eV. The atoms then move, by 7.7 amu^½ Å in mass-weighted distance, and give 1.02 eV to phonons, so the emission peaks at 3.01 eV. Of that relaxation, 0.34 eV is the correction for the cell's size, mostly for the ions' polarisation beyond it. The motion and its forces are only those within the cell. By the forces that set off that motion, the phonons' mean energy is 72 meV, and so the Huang–Rhys factor is 14. That makes the band 0.64 eV wide at half its height in the cold, and 0.68 eV at 300 K. The two states' parabolas cross 2.2 eV up, which is the classical barrier to capture without light. Any error in HSE06's gap passes into these energies. Stiff modes rule the phonons' mean energy, and far softer ones the atoms' motion, so that Huang–Rhys factor can't be trusted. The electron is taken from its band's edge, though by this method it first traps itself in this crystal, by perhaps 0.70 eV, which would lower the zero-phonon line by as much. In our tests in GaN, this method's emission peaks were 0.15 to 0.9 eV too low.", "By this method a hole also traps itself in the perfect crystal, by 0.60 eV, so no more than the rest of its depth binds it to the defect.", "N₂ is taken as no richer than at 1000 K and 1 bar, and all else is at 0 K. With the Fermi level less than 2.26 eV below the conduction-band bottom its energy is below zero, so it would form until it had pushed the Fermi level back.", "Only the nearest neighbours are listed, so longer bonds may be left out. HSE06 often makes so wide a gap too narrow, by a few tenths of an eV or, in the widest, by over 2 eV, so levels may lie further from one edge or both than is given, and one just inside the true gap may be missed. The edges' error also passes into the formation energies of charged states, and of those with a shallow or localised carrier."]}, "run_times": {"this_property": ["Our DFT code, r²SCAN single point (36 atoms, 24 k-points): 22 s on 4 vCPUs (AMD EPYC).", "Our DFT code, HSE06 single point with band energies (36 atoms, 12 k-points, bands at 1 k-point): 1.8 min on 16 vCPUs (AMD EPYC).", "Our DFT code, r²SCAN single point with band energies (36 atoms, 48 k-points, bands at 4 k-points): 13 s on 16 vCPUs (AMD EPYC).", "Our DFT code, r²SCAN DFPT Γ-point phonons, permittivity and Born charges with their ground state (36 atoms, 24 k-points, further k-points of its own for the field's response): 1.7 min on 16 vCPUs (AMD EPYC).", "pydefect, finite-size charge corrections, 13 runs: 2 to 4 s each on 4 vCPUs (AMD EPYC), summing to 37 s.", "Its runs, timed or not, include those on the perfect crystal, and any on an element, but not those behind its hull of competing phases."]}}